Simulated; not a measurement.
{"material": "Ca on GaAs(001)", "family": "semiconductors under one contact", "design": {"semiconductor": "GaAs", "face": "(001)", "contact": "Ca"}, "name": "Ca on GaAs(001)", "semiconductor": "GaAs", "semiconductor_face": "(001)", "contact": "Ca", "contact_structure": "fcc", "contact_space_group": "Fm-3m", "spin": "none, so any magnetic order is left out", "terminating_element": null, "segregated_element": null, "method": "Periodic cells of alternating semiconductor and contact, each with two interfaces and its own orientation of the contact, which takes the strain. The learned potential PET-MAD chose each cell's endings and arrangement. Our DFT code then relaxed all but the semiconductor's middle in r²SCAN (PAW, 480 eV). A barrier joins r²SCAN's Fermi level to the bulk's HSE06 band edges through the electrostatic potential in that middle, with spin–orbit coupling in the valence edge. It and the interface energy are means of the cell's two interfaces. The interface energy is against the bulk semiconductor and the strained contact, whose strain energy is the learned potential's, at the chemical potentials given, and against the pure element for any added atoms. A relaxation has settled once its forces are under 0.12 eV/Å and the next step promises under 0.03 eV, or once they are under 0.35 eV/Å and two steps have gained under 0.03 eV.", "check_against_measurements": {"summary": "The calculated electron barriers were compared with 84 published values, for cleanly laid metals and a few silicides on 16 semiconductors, and their difference between two semiconductors under one contact was 0.42 eV off (root mean square), or 0.38 eV without two partly finished cases. Diamond, SiC, GaN and ZnO were then set aside, as their barriers had been 0.6 to 1.2 eV off in separate checks of changing the contact, and on the other eleven it was 0.30 eV off, against 0.58 eV for predicting none, with barriers that were 0.16 eV too low on average, and nearly 0.4 eV on ZnS, ZnTe and CdTe. The difference between two contacts on one III–V crystal was worse than predicting none, and so was that between two nitrides or other such compounds on Si or Ge. On Ge, counting a later comparison, six of the seven contacts that were calculated under 0.35 eV measure 0.49 to 0.60. The ordered alloys, InAs, GaSb, AlSb, AlP, BP, BAs, BeTe, CdSe, the polar faces of CdS, compound contacts on any of these but Si and Ge, hole barriers, interface energies and the effect of changing the face are unchecked.", "properties": {"electron barrier": {"bar": "missed, with an error in a change of 0.42 eV, against a bar of 0.40 and 1.50 for predicting no change, once two partly finished cases are counted", "least_change_taken_as_resolved": "0.45 eV"}}, "failed": {"a barrier's change between two contacts on one III–V crystal": "an error in a change of 0.22 eV, against a bar of 0.40 and 0.17 for predicting no change", "a barrier's change between two nitrides or other such compounds on Si or Ge": "an error in a change of 0.36 eV, against a bar of 0.40 and 0.26 for predicting no change"}}, "notes": ["arsenic's chemical potential is against its layers as r²SCAN relaxed them, which lie much further apart than in grey arsenic", "every interface is clean and at 0 K; the search lets the outer 3 to 4 Å of each crystal mix, which for a reactive metal can take up most or all of the contact, as that may be only 11 Å thick", "the search is short and can miss the lowest arrangement, and the barriers have no image lowering or band bending", "the k-mesh is shifted to leave out the zone's centre, so states at a band's very edge aren't sampled; a negative barrier means that the Fermi level lies in the band, and its size is rough", "VASP supplied the band edges' small steps from the k-mesh to the true extrema, and the spin–orbit shift"], "caution": "Some of these results are doubtful; see the notes after them.", "electron_barrier_eV": -0.07, "hole_barrier_eV": 1.3, "hse06_band_gap_eV": 1.23, "interface_energy_J_per_m2": -3.76, "values_are": "means over the cells", "cells_without_a_result": 0, "barrier_standard_error_eV": 0.19, "barrier_standard_error_is": "from the difference between a cell's two interfaces", "chemical_potentials_against_the_elements_eV": {"Ga": -0.45, "As": -0.45, "Ca": 0.0}, "cells": [{"contact_face": "(100)", "contact_strains_percent": [1.8, 1.8], "area_angstrom2": 80.4, "formula": "As49Ca30Ga40", "electron_barrier_eV": -0.07, "hole_barrier_eV": 1.3, "interface_energy_J_per_m2": -3.76, "rough_electron_barriers_at_the_semiconductors_upper_and_lower_faces_from_the_field_in_its_middle_eV": [-0.26, 0.11], "k_mesh": [4, 4, 1], "largest_force_eV_per_angstrom": 0.107, "relaxation_settled": true, "thickest_mixed_layer_angstrom": 6.9, "contact_atoms": 30, "contact_atoms_over_3.6_angstrom_from_the_semiconductors": 0, "structure_from_the_learned_potential": {"lattice_angstrom": [[4.01, 8.019, 0.0], [-8.019, 4.01, 0.0], [3.813, 0.84, 36.822]], "species": ["As", "As", "As", "Ca", "Ca", "As", "Ca", "As", "Ca", "Ca", "As", "As", "Ca", "Ca", "Ca", "Ca", "Ca", "Ga", "Ga", "Ga", "Ga", "Ga", "As", "As", "As", "As", "As", "Ga", "Ga", "Ga", "Ga", "Ga", "As", "As", "As", "As", "As", "Ga", "Ga", "Ga", "Ga", "Ga", "As", "As", "As", "As", "As", "Ga", "Ga", "Ga", "Ga", "Ga", "As", "As", "As", "As", "As", "Ga", "Ga", "Ga", "Ga", "Ga", "As", "As", "As", "As", "As", "Ga", "Ga", "Ga", "Ga", "Ga", "As", "As", "As", "As", "As", "Ga", "Ga", "Ga", "Ga", "Ga", "As", "As", "As", "As", "As", "Ga", "Ga", "Ga", "Ga", "Ga", "Ca", "Ca", "Ca", "Ca", "Ca", "As", "As", "As", "Ca", "Ca", "Ca", "Ca", "Ca", "As", "As", "As", "As", "Ca", "Ca", "Ca", "Ca", "Ca", "Ca", "Ca", "Ca", "Ca", "Ca"], "cartesian_positions_angstrom": [[0.418, 3.752, -17.321], [-4.653, 3.973, -16.793], [-0.827, 7.605, -16.085], [0.454, 2.98, -14.463], [-2.616, 9.889, -15.293], [-0.464, 0.253, -14.884], [-4.902, 4.752, -13.909], [-4.737, 7.816, -14.168], [-1.858, 7.017, -13.295], [-2.904, 1.424, -13.605], [-2.019, 4.139, -13.358], [-1.581, 9.93, -12.325], [-8.146, 3.483, -12.111], [-4.501, 7.756, -11.247], [-0.05, 4.392, -11.07], [-3.959, 3.848, -10.756], [0.064, 8.2, -10.388], [-2.156, 6.213, -10.209], [-6.704, 5.796, -10.363], [-1.417, 1.766, -10.244], [2.393, 6.073, -9.961], [-2.873, 9.992, -9.766], [-1.921, 4.016, -8.709], [1.978, 3.893, -8.651], [-6.087, 4.028, -8.627], [2.135, 8.023, -8.432], [-2.089, 8.006, -8.465], [-3.978, 4.003, -7.203], [0.017, 4.033, -7.151], [-4.102, 7.963, -7.062], [0.022, 8.04, -7.046], [-7.952, 4.014, -6.989], [-4.005, 2.044, -5.704], [-4.014, 5.958, -5.7], [-4.016, 9.987, -5.666], [0.007, 2.049, -5.682], [-0.002, 6.009, -5.698], [2.005, 6.015, -4.253], [-2.005, 2.005, -4.253], [-2.005, 6.015, -4.253], [-2.005, 10.024, -4.253], [-6.015, 6.015, -4.253], [2.005, 8.019, -2.835], [-2.005, 4.01, -2.835], [-2.005, 8.019, -2.835], [-6.015, 4.01, -2.835], [2.005, 4.01, -2.835], [-4.01, 8.019, -1.418], [4.01, 8.019, -1.418], [0.0, 4.01, -1.418], [0.0, 8.019, -1.418], [-4.01, 4.01, -1.418], [-4.01, 10.024, 0.0], [0.0, 2.005, 0.0], [0.0, 6.015, 0.0], [-4.01, 2.005, 0.0], [-4.01, 6.015, 0.0], [-2.005, 6.015, 1.418], [-2.005, 10.024, 1.418], [-6.015, 6.015, 1.418], [2.005, 6.015, 1.418], [-2.005, 2.005, 1.418], [-2.005, 8.019, 2.835], [-6.015, 4.01, 2.835], [2.005, 4.01, 2.835], [2.005, 8.019, 2.835], [-2.005, 4.01, 2.835], [0.0, 4.01, 4.253], [0.0, 8.019, 4.253], [-4.01, 4.01, 4.253], [-4.01, 8.019, 4.253], [0.0, 0.0, 4.253], [-0.032, 6.011, 5.702], [-3.976, 2.006, 5.686], [-4.039, 6.019, 5.694], [-3.989, 10.016, 5.692], [0.005, 2.007, 5.71], [1.998, 5.999, 7.042], [-1.952, 10.05, 7.068], [-6.023, 5.967, 7.118], [-1.992, 2.024, 7.11], [-2.057, 6.047, 7.096], [2.011, 7.957, 8.548], [-5.949, 3.959, 8.606], [2.008, 4.018, 8.592], [-2.071, 4.062, 8.603], [-1.943, 8.088, 8.588], [0.021, 4.866, 9.868], [-3.976, 11.299, 9.835], [-4.026, 8.769, 9.896], [0.107, 7.537, 10.163], [-4.08, 3.936, 10.286], [-1.826, 1.964, 10.681], [-2.356, 6.181, 10.719], [-6.08, 6.184, 10.904], [-1.618, 9.82, 11.547], [1.912, 6.071, 12.004], [-7.829, 4.172, 12.179], [-0.593, 4.187, 12.426], [-3.99, 7.853, 12.418], [-3.527, 4.419, 13.411], [-0.992, 6.992, 14.053], [-1.703, 1.164, 14.252], [1.633, 3.523, 14.464], [-3.581, 10.216, 14.282], [-0.672, 9.999, 14.684], [1.698, 6.359, 15.214], [-3.044, 5.794, 16.077], [-0.1, 2.133, 16.539], [3.079, 7.361, 17.794], [-2.975, 2.567, 17.318], [-5.673, 4.47, 16.412], [-0.32, 5.146, 17.12], [-2.362, 8.654, 17.048], [0.664, 2.351, 19.39], [-3.565, 5.692, 19.233], [-6.119, 9.698, 20.684], [-0.606, 7.928, 19.928], [-6.389, 2.972, 20.729]]}, "structure_relaxed_in_r2scan": {"lattice_angstrom": [[4.01, 8.019, 0.0], [-8.019, 4.01, 0.0], [3.883, 0.82, 36.869]], "species": ["As", "As", "As", "Ca", "Ca", "As", "Ca", "As", "Ca", "Ca", "As", "As", "Ca", "Ca", "Ca", "Ca", "Ca", "Ga", "Ga", "Ga", "Ga", "Ga", "As", "As", "As", "As", "As", "Ga", "Ga", "Ga", "Ga", "Ga", "As", "As", "As", "As", "As", "Ga", "Ga", "Ga", "Ga", "Ga", "As", "As", "As", "As", "As", "Ga", "Ga", "Ga", "Ga", "Ga", "As", "As", "As", "As", "As", "Ga", "Ga", "Ga", "Ga", "Ga", "As", "As", "As", "As", "As", "Ga", "Ga", "Ga", "Ga", "Ga", "As", "As", "As", "As", "As", "Ga", "Ga", "Ga", "Ga", "Ga", "As", "As", "As", "As", "As", "Ga", "Ga", "Ga", "Ga", "Ga", "Ca", "Ca", "Ca", "Ca", "Ca", "As", "As", "As", "Ca", "Ca", "Ca", "Ca", "Ca", "As", "As", "As", "As", "Ca", "Ca", "Ca", "Ca", "Ca", "Ca", "Ca", "Ca", "Ca", "Ca"], "cartesian_positions_angstrom": [[0.45, 3.782, -17.298], [-4.676, 3.981, -16.766], [-0.77, 7.618, -15.946], [0.43, 3.026, -14.451], [-2.606, 9.884, -15.313], [-0.394, 0.282, -14.876], [-4.966, 4.748, -13.914], [-4.747, 7.826, -14.126], [-1.904, 7.004, -13.278], [-2.92, 1.389, -13.65], [-2.068, 4.129, -13.345], [-1.598, 9.912, -12.255], [-8.204, 3.404, -12.174], [-4.512, 7.759, -11.203], [-0.041, 4.412, -11.038], [-3.946, 3.846, -10.758], [0.055, 8.167, -10.407], [-2.155, 6.192, -10.154], [-6.744, 5.753, -10.397], [-1.418, 1.738, -10.26], [2.39, 6.098, -9.903], [-2.838, 10.031, -9.771], [-1.94, 4.01, -8.677], [1.985, 3.887, -8.638], [-6.08, 4.064, -8.606], [2.112, 8.052, -8.408], [-2.082, 8.022, -8.449], [-3.982, 4.012, -7.197], [0.014, 4.036, -7.171], [-4.102, 7.97, -7.064], [0.006, 8.049, -7.038], [-7.951, 4.017, -6.988], [-4.007, 2.052, -5.676], [-4.007, 5.968, -5.675], [-4.013, 9.995, -5.648], [0.007, 2.055, -5.668], [-0.001, 6.006, -5.684], [2.005, 6.015, -4.253], [-2.005, 2.005, -4.253], [-2.005, 6.015, -4.253], [-2.005, 10.024, -4.253], [-6.015, 6.015, -4.253], [2.005, 8.019, -2.835], [-2.005, 4.01, -2.835], [-2.005, 8.019, -2.835], [-6.015, 4.01, -2.835], [2.005, 4.01, -2.835], [-4.01, 8.019, -1.418], [4.01, 8.019, -1.418], [0.0, 4.01, -1.418], [0.0, 8.019, -1.418], [-4.01, 4.01, -1.418], [-4.01, 10.024, 0.0], [0.0, 2.005, 0.0], [0.0, 6.015, 0.0], [-4.01, 2.005, 0.0], [-4.01, 6.015, 0.0], [-2.005, 6.015, 1.418], [-2.005, 10.024, 1.418], [-6.015, 6.015, 1.418], [2.005, 6.015, 1.418], [-2.005, 2.005, 1.418], [-2.005, 8.019, 2.835], [-6.015, 4.01, 2.835], [2.005, 4.01, 2.835], [2.005, 8.019, 2.835], [-2.005, 4.01, 2.835], [0.0, 4.01, 4.253], [0.0, 8.019, 4.253], [-4.01, 4.01, 4.253], [-4.01, 8.019, 4.253], [0.0, 0.0, 4.253], [-0.037, 6.012, 5.69], [-3.984, 2.009, 5.67], [-4.035, 6.013, 5.672], [-3.991, 10.021, 5.675], [0.008, 2.007, 5.67], [1.996, 6.004, 7.049], [-1.964, 10.055, 7.076], [-6.028, 5.964, 7.113], [-1.979, 2.013, 7.096], [-2.063, 6.046, 7.114], [2.003, 7.981, 8.534], [-5.972, 3.963, 8.588], [2.013, 4.013, 8.572], [-2.049, 4.033, 8.568], [-1.95, 8.094, 8.578], [0.065, 4.868, 9.865], [-4.009, 11.308, 9.846], [-4.034, 8.781, 9.879], [0.108, 7.596, 10.139], [-4.085, 3.868, 10.212], [-1.816, 1.961, 10.741], [-2.359, 6.152, 10.648], [-6.078, 6.174, 10.916], [-1.622, 9.834, 11.637], [1.918, 6.082, 12.052], [-7.807, 4.17, 12.187], [-0.608, 4.201, 12.364], [-3.981, 7.832, 12.37], [-3.565, 4.436, 13.433], [-1.041, 6.992, 14.043], [-1.727, 1.113, 14.277], [1.521, 3.51, 14.418], [-3.594, 10.141, 14.376], [-0.635, 9.984, 14.614], [1.632, 6.34, 15.096], [-3.063, 5.838, 16.084], [-0.141, 2.192, 16.536], [3.043, 7.314, 17.708], [-2.971, 2.589, 17.295], [-5.761, 4.477, 16.413], [-0.29, 5.261, 17.174], [-2.205, 8.681, 17.12], [0.613, 2.337, 19.385], [-3.549, 5.702, 19.26], [-6.056, 9.704, 20.709], [-0.56, 7.906, 19.994], [-6.302, 3.014, 20.724]]}}], "notes_on_the_results": {"notes": ["in cell 1 the two interfaces together are rich in the semiconductor's anions, as the search could choose among a face's endings and add atoms; a real contact with fewer to draw on could have another barrier", "in cell 1 none of the contact's atoms is clear of the semiconductor's, so the Fermi level is the reacted layer's, which needn't be a metal", "the chemical potentials given are in the middle of the range that the two crystals allow; the search could add or remove atoms at those, as if from a reservoir, and the interface energy includes what that gained; had the two crystals been their only source, with pure elements left over, the same cells would give about −3.4 J/m², or less if those elements reacted in turn", "at electron barriers under 0.23 eV the Fermi level is inside r²SCAN's own conduction band, whose electrons may hold the barrier up", "in its cell the two crystals have mixed, so the interface isn't abrupt: the barrier there is that of the mixed layer found, and not of the contact's own crystal and face, and the interface energy includes the heat of that reaction, as far as this thin cell and short search let it go", "in cell 1 the thin contact has sheared, changed its structure or lost its order, as most atoms in its middle have left its crystal's sites, and the interface energy includes what that gained", "the calculated gap is 0.2 to 0.4 eV narrower than the measured one"]}, "run_times": ["structure search with the learned potential PET-MAD, 3 runs (92 to 119 atoms): 463 to 588 s each on 16 vCPUs (AMD EPYC).", "r²SCAN relaxation in our DFT code (119 atoms): 148 s on 16 vCPUs (AMD EPYC).", "r²SCAN single point in our DFT code (119 atoms): 819 s on 16 vCPUs (AMD EPYC)."]}